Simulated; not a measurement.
{"reaction": "Ru(EtCp)Et(CO)2 + NH3 → RuEt(NH2)(CO)2 + EtCpH", "what": "Exchange of EtCp in dicarbonyl(ethyl)(ethylcyclopentadienyl)ruthenium with NH3, in the gas", "ligands": {"EtCp": "ethylcyclopentadienyl", "Et": "ethyl", "CO": "carbonyl", "NH2": "amido"}, "about": "Each species is calculated as one uncharged molecule in vacuum, in its lowest form found, whatever its form in a real solid, liquid or vapour. Molecules are chosen to fill series, and some have never been made.", "method": {"program": "The DFT code, in Gaussian basis sets, with all electrons and scalar relativity (X2C).", "structures": "Shapes, conformers and spins were searched with the learned potential OrbMol-v2. The lowest few of each spin were then relaxed in PBE0-D3(BJ), which also gave the harmonic vibrations. That used x2c-TZVPPall on C and H, and the energies' basis on other atoms.", "energies": "Single points on those structures, each with a search for lower electronic states, in x2c-TZVPPall (quadruple zeta from K on) with added diffuse functions, and with no counterpoise correction. Open shells are unrestricted, and so is a singlet where that lowers it. Each species has the spin that is lowest in ωB97M-V, which is the main method. ωB97M(2) is a double hybrid. Its second-order term can fail badly for a partly filled d shell, above all in the first row.", "CCSD(T)": "On restricted Hartree–Fock orbitals, in x2c-TZVPPall, plus MP2's change on going to x2c-QZVPPall with added diffuse functions. Hf to Hg instead have cc-pwCVTZ-PP and cc-pwCVQZ-PP, with core potentials. The valence is correlated, with any shells just under it, and the rest is frozen. It isn't extrapolated to a complete basis.", "thermal_terms": "An ideal gas at 1 bar, of rigid rotors with PBE0-D3(BJ)'s unscaled harmonic vibrations. The entropy of modes under about 100 cm⁻¹ is damped by Grimme's formula. Only one conformer counts, so entropies and free energies of floppy molecules are rough. All the methods share these terms, and the spin–orbit shift.", "charges_and_bond_orders": "Intrinsic charges and spin populations come from the DFT code's own form of intrinsic atomic orbitals, and bond orders are Wiberg–Mayer indices in similar orbitals.", "spin_orbit_coupling": "Its shift is that of self-consistent two-component PBE0, in a triple-zeta basis with spin–orbit core potentials on heavy atoms. A light degenerate radical has its first-order lowering instead, and a free F, Cl or Br atom has its hydride's shift plus that lowering (an atom's from the DFT code's built-in PBE atom)."}, "check_against_measurements": "This reaction counts as unchecked, as the check had too few cases like it. On 30 measured exchange enthalpies (nearly all the mean, per ligand, of replacing all of a centre's halides, methyls or hydrides with HF or water), ωB97M-V is off by a mean of 5 kJ/mol (11%), and passes the marks that were set beforehand.", "check_of_the_search": "Of 139 random reactions that were searched again, with 2.5 times the effort and other random starts, 0 of 263 species and 2 of 32 saddles came out over 4 kJ/mol lower. The largest fall in a barrier was 41 kJ/mol (13%). The reaction enthalpies moved by a mean of 0.1 kJ/mol (0.04%). That leaves out 1 whose repeat hadn't ended.", "products_less_reactants": {"enthalpy_at_298_K_kJ_per_mol": {"ωB97M-V": 217.6, "PBE0-D3(BJ)": 197.2, "r²SCAN-D4": 181.5, "ωB97M(2)": 233.8, "CCSD(T)": 214.9}, "agreement": "The 5 values agree on its sign. They span 52 kJ/mol, or 24% of ωB97M-V's.", "its_parts_kJ_per_mol": {"ωB97M-V electronic energy": 222.9, "spin–orbit shift": -0.1, "PBE0-D3(BJ) zero-point energy": -2.5, "heating to 298 K": -2.7}, "PBE0-D3(BJ)_entropy_at_298_K_J_per_mol_K": 48, "ωB97M-V_Gibbs_energy_at_1_bar_kJ_per_mol": {"298 K": 203, "500 K": 192, "700 K": 181}, "D3(BJ)_dispersion's_part_of_PBE0's_value_kJ_per_mol": 15.2}, "barrier": {"path": "One step, in the reactant's spin, in which one molecule of the co-reactant binds to the centre, and passes a hydrogen to the leaving ligand's donor atom. No other mechanism was searched, and one may be faster. Any complex of the two reactants isn't calculated here. Where a Lewis acid meets a base such as NH3 or H2O, the barrier from their complex can be higher by 100 kJ/mol or more.", "search": "It's the lowest found in 32 tries with the learned potential OrbMol-v2, refined in PBE0-D3(BJ). Only the potential's own saddle, which lies close by, was followed downhill to both sides.", "check_against_measurements": "This kind of step is unchecked, as the check had no such case. A check on 9 measured activation energies (of β-hydride elimination from alkyls of B, Al and Ga, and of the decay of SiH4, Si2H6 and GeH4) missed its marks, as only 5 gave a saddle in PBE0. With ωB97M-V added for such saddles, 9 of the same cases give one, and ωB97M-V is off by a mean of 10 kJ/mol (6.3%), and most on Si2H6, whose saddle lies under its products. Its changes between like molecules are 83% off, and too few are clear for a verdict.", "notes": ["In enthalpy the saddle lies below the separate products, so parting those takes more than this barrier."], "from_the_separate_reactants_to_the_saddle_without_tunnelling": {"enthalpy_at_298_K_kJ_per_mol": {"ωB97M-V": 162.6, "PBE0-D3(BJ)": 135.2, "r²SCAN-D4": 119.5, "ωB97M(2)": 166.5, "CCSD(T)": 159.4}, "agreement": "The 5 values agree on its sign. They span 47 kJ/mol, or 29% of ωB97M-V's.", "its_parts_kJ_per_mol": {"ωB97M-V electronic energy": 169.2, "spin–orbit shift": -0.1, "PBE0-D3(BJ) zero-point energy": -1.3, "heating to 298 K": -5.1}, "PBE0-D3(BJ)_entropy_at_298_K_J_per_mol_K": -160, "ωB97M-V_Gibbs_energy_at_1_bar_kJ_per_mol": {"298 K": 210, "500 K": 243, "700 K": 276}, "D3(BJ)_dispersion's_part_of_PBE0's_value_kJ_per_mol": -19.8}, "saddle_in_PBE0-D3(BJ)": {"imaginary_wavenumber_cm⁻¹": 421, "breaking": [{"bond": "N–H", "length_Å": 1.615, "order": 0.23}, {"bond": "Ru–C", "length_Å": 3.188, "order": 0.0}], "forming": [{"bond": "C–H", "length_Å": 1.192, "order": 0.63}, {"bond": "Ru–N", "length_Å": 2.075, "order": 0.49}], "moving_hydrogen's_intrinsic_charge_e": 0.23, "centre's_intrinsic_charge_e": 0.67, "atoms_Å": "Ru 0.000 0.000 0.000; C 1.010 0.292 3.010; C 0.751 -1.139 2.817; C 1.769 -2.187 3.090; C 1.286 -3.614 2.914; C -0.488 -1.296 2.252; C -1.129 0.010 2.159; C -0.241 0.954 2.607; H 1.506 0.620 3.920; H 2.151 -2.042 4.107; H 2.631 -1.998 2.436; H 0.444 -3.829 3.575; H 0.964 -3.800 1.889; H 2.082 -4.324 3.144; H -0.957 -2.235 1.996; H -2.168 0.178 1.917; H -0.437 2.013 2.688; C 1.353 -2.470 -0.801; C 0.922 -1.178 -1.466; H 2.012 -2.290 0.053; H 0.496 -3.046 -0.443; H 1.903 -3.110 -1.501; H 0.265 -1.382 -2.312; H 1.787 -0.637 -1.858; C -0.189 1.295 -1.237; O -0.296 2.119 -2.028; C -1.642 -0.748 -0.524; O -2.615 -1.203 -0.916; N 1.896 0.680 0.498; H 1.746 0.510 2.097; H 2.636 0.277 -0.069; H 2.021 1.684 0.425"}}, "repeat_with_ωB97M-V's_structures": {"barrier": {"enthalpy_at_298_K_kJ_per_mol": {"ωB97M-V": 160.3, "PBE0-D3(BJ)": 136.2, "r²SCAN-D4": 117.0, "ωB97M(2)": 164.2}, "change_from_the_first_kJ_per_mol": {"ωB97M-V electronic energy": 0.2, "zero-point energy": -3.1}}}, "rates": {"method": "Transition-state theory for this one path, with no tunnelling or recrossing, for a free precursor molecule in 100 Pa of the co-reactant. It's capped where the step or its reverse would outrun the collisions of hard spheres 5 Å across. Where the two bind by over about 90 kJ/mol, most of the precursor can be held as their complex, and reacts more slowly than this. It's the forward rate alone, in the high-pressure limit, so a small molecule at a reactor's pressure can be far slower, and a surface far faster. The rates aren't checked against measurements, and an error of 10 kJ/mol changes one 8-fold at 300 °C. The methods share their entropies, whose error can be tenfold too, and isn't in the spread.", "200 °C": {"log10_of_the_rate_per_s": {"ωB97M-V": -16.4, "PBE0-D3(BJ)": -13.3, "r²SCAN-D4": -11.6, "ωB97M(2)": -16.8, "CCSD(T)": -16.0}, "spread_across_methods_in_powers_of_ten": 5.2, "in_ωB97M-V": {"set_by": "the saddle", "ΔH_kJ_per_mol": 163, "log10_of_the_prefactor_of_exp(−ΔH/RT)_per_s": 1.6}}, "300 °C": {"log10_of_the_rate_per_s": {"ωB97M-V": -13.2, "PBE0-D3(BJ)": -10.7, "r²SCAN-D4": -9.2, "ωB97M(2)": -13.5, "CCSD(T)": -12.9}, "spread_across_methods_in_powers_of_ten": 4.3, "in_ωB97M-V": {"set_by": "the saddle", "ΔH_kJ_per_mol": 163, "log10_of_the_prefactor_of_exp(−ΔH/RT)_per_s": 1.7}}, "400 °C": {"log10_of_the_rate_per_s": {"ωB97M-V": -10.9, "PBE0-D3(BJ)": -8.8, "r²SCAN-D4": -7.6, "ωB97M(2)": -11.2, "CCSD(T)": -10.7}, "spread_across_methods_in_powers_of_ten": 3.6, "in_ωB97M-V": {"set_by": "the saddle", "ΔH_kJ_per_mol": 164, "log10_of_the_prefactor_of_exp(−ΔH/RT)_per_s": 1.8}}}, "species": [{"species": "Ru(EtCp)Et(CO)2", "name": "dicarbonyl(ethyl)(ethylcyclopentadienyl)ruthenium", "formula": "C11H14O2Ru", "spin": "singlet", "spins_tried": ["singlet", "triplet", "quintet"], "starts_relaxed": {"by the learned potential": 50, "by DFT, until clearly higher": 9}, "in_PBE0-D3(BJ)": {"bonds_to_the_centre": [{"ligand": "EtCp", "count": 1, "binds": "by 5 of its 5 possible donor atoms", "distances_Å": {"Ru–C": [2.251, 2.261, 2.264, 2.275, 2.285]}, "sum_of_those_bonds'_orders": 1.09, "ligand's_intrinsic_charge_e": -0.28}, {"ligand": "Et", "count": 1, "distances_Å": {"Ru–C": 2.148}, "bond_order": 0.69, "relaxed_force_constant_N_per_m": 185, "ligand's_intrinsic_charge_e": -0.21}, {"ligand": "CO", "count": 2, "distances_Å": {"Ru–C": 1.852}, "bond_order": 1.09, "relaxed_force_constant_N_per_m": 350, "ligand's_intrinsic_charge_e": -0.07}], "angles_degrees": {"C–Ru–C": [86, 87, 90], "C–Ru–EtCp": [120, 129, 131]}, "centre's_charge_e": {"intrinsic": 0.64, "Bader": 0.77}, "dipole_moment_D": 3.51, "highest_filled_level_eV": -6.47, "orbital_gap_eV": 5.83, "zero_point_energy_kJ_per_mol": 589.0, "entropy_at_298_K_J_per_mol_K": 516, "strongest_harmonic_infrared_bands_[cm⁻¹,km/mol]": [[550, 49], [600, 51], [2058, 934], [2112, 791], [3018, 53]], "atoms_Å": "Ru 0.000 0.000 0.000; C 1.555 0.717 1.482; C 0.711 -0.193 2.163; C 1.106 -1.455 2.861; C 2.235 -2.221 2.194; C -0.605 0.378 2.160; C -0.556 1.614 1.483; C 0.786 1.830 1.050; H 2.607 0.575 1.293; H 0.225 -2.095 2.948; H 1.394 -1.198 3.887; H 1.956 -2.520 1.183; H 3.144 -1.620 2.126; H 2.478 -3.120 2.761; H -1.479 -0.068 2.609; H -1.389 2.278 1.314; H 1.155 2.694 0.521; C 2.294 0.793 -1.910; C 1.594 -0.439 -1.370; H 1.614 1.432 -2.477; H 2.726 1.406 -1.116; H 3.114 0.515 -2.583; H 2.299 -1.066 -0.818; H 1.227 -1.044 -2.201; C -0.945 0.583 -1.482; O -1.527 0.952 -2.396; C -0.587 -1.730 -0.300; O -0.943 -2.807 -0.458"}}, {"species": "NH3", "name": "ammonia", "formula": "H3N", "smiles": "N", "spin": "singlet"}, {"species": "RuEt(NH2)(CO)2", "name": "amidodicarbonyl(ethyl)ruthenium", "formula": "C4H7NO2Ru", "spin": "singlet", "spins_tried": ["singlet", "triplet", "quintet"], "starts_relaxed": {"by the learned potential": 46, "by DFT, until clearly higher": 6}, "in_PBE0-D3(BJ)": {"bonds_to_the_centre": [{"ligand": "Et", "count": 1, "distances_Å": {"Ru–C": 2.07}, "bond_order": 0.91, "relaxed_force_constant_N_per_m": 214, "ligand's_intrinsic_charge_e": -0.06}, {"ligand": "NH2", "count": 1, "distances_Å": {"Ru–N": 1.931}, "bond_order": 0.73, "relaxed_force_constant_N_per_m": 327, "ligand's_intrinsic_charge_e": -0.41}, {"ligand": "CO", "count": 2, "distances_Å": {"Ru–C": 1.842}, "bond_order": 1.14, "relaxed_force_constant_N_per_m": 270, "ligand's_intrinsic_charge_e": -0.09}], "angles_degrees": {"C–Ru–C": [85, 92], "C–Ru–N": [89, 138]}, "centre's_charge_e": {"intrinsic": 0.65, "Bader": 0.91}, "dipole_moment_D": 2.11, "highest_filled_level_eV": -7.22, "orbital_gap_eV": 5.05, "zero_point_energy_kJ_per_mol": 284.8, "entropy_at_298_K_J_per_mol_K": 417, "strongest_harmonic_infrared_bands_[cm⁻¹,km/mol]": [[612, 40], [638, 60], [1208, 102], [2046, 1087], [2112, 589]], "atoms_Å": "Ru 0.000 0.000 0.000; C 0.532 -2.137 2.173; C 0.422 -1.906 0.689; H 0.759 -3.190 2.375; H 1.330 -1.543 2.622; H -0.396 -1.901 2.696; H -0.380 -2.509 0.254; H 1.357 -2.152 0.179; N 0.059 -0.677 -1.807; H -0.096 -0.107 -2.630; H 0.241 -1.627 -2.101; C -1.265 0.274 1.310; O -2.103 0.417 2.079; C 1.160 0.773 1.204; O 1.935 1.248 1.903"}}, {"species": "EtCpH", "name": "1-ethylcyclopentadiene", "formula": "C7H10", "smiles": "CCC1=CC=CC1", "spin": "singlet"}], "run_times": ["search over shapes, conformers and spins, with the learned potential OrbMol-v2, 4 runs (4 to 28 atoms): 11 to 501 s each on 4 vCPUs (AMD EPYC, Intel Xeon).", "PBE0-D3(BJ) relaxations and vibrations, in the DFT code (28 atoms): 979 s on 16 vCPUs (AMD EPYC).", "single points in four functionals, with PBE0's charges and bond orders, in the DFT code, 4 runs (28 to 32 atoms): 206 to 342 s each on 16 vCPUs (AMD EPYC).", "PBE0-D3(BJ) relaxations and vibrations, in the DFT code (4 atoms): 7 s on 4 vCPUs (AMD EPYC).", "single points in four functionals, with PBE0's charges and bond orders, in the DFT code, 2 runs (4 atoms): 7 to 15 s each on 4 vCPUs (AMD EPYC).", "PBE0-D3(BJ) relaxations and vibrations, in the DFT code, 2 runs (15 to 17 atoms): 26 to 342 s each on 8 vCPUs (AMD EPYC).", "single points in four functionals, with PBE0's charges and bond orders, in the DFT code, 2 runs (15 to 17 atoms): 40 to 102 s each on 8 vCPUs (AMD EPYC).", "PBE0 single points without and with spin–orbit coupling, in the DFT code (28 atoms): 41 s on 8 vCPUs (AMD EPYC).", "CCSD(T) in a triple-zeta basis, and MP2 in a quadruple-zeta one, in the DFT code, 2 runs (28 to 32 atoms): 83 to 139 s each on one H200.", "PBE0 single points without and with spin–orbit coupling, in the DFT code, 3 runs (4 to 17 atoms): 3 to 15 s each on 4 vCPUs (AMD EPYC).", "CCSD(T) in a triple-zeta basis, and MP2 in a quadruple-zeta one, in the DFT code (4 atoms): 3 s on 4 vCPUs (AMD EPYC).", "CCSD(T) in a triple-zeta basis, and MP2 in a quadruple-zeta one, in the DFT code, 2 runs (15 to 17 atoms): 94 to 361 s each on 16 vCPUs (AMD EPYC).", "search for the saddle point, with the learned potential OrbMol-v2 (32 atoms): 1,301 s on 4 vCPUs (AMD EPYC).", "PBE0-D3(BJ) saddle search and vibrations, in the DFT code (32 atoms): 353 s on 16 vCPUs (AMD EPYC).", "PBE0 single points without and with spin–orbit coupling, in the DFT code (32 atoms): 26 s on 16 vCPUs (AMD EPYC).", "ωB97M-V saddle search, relaxations and vibrations, in the DFT code (32 atoms): 2,398 s on 32 vCPUs (Intel Xeon)."]}